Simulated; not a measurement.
{"formula": "AuTe2I", "space_group": "Pmma", "property": "orbital make-up of the electronic states", "method": {"name": "r²SCAN+rVV10, with Löwdin's projections of the states", "program": "our DFT code", "known_error": "In our tests on 61 crystals, our DFT code and VASP agreed within 0.05 eV on a centre and 1 point on a share nine times in ten, but another choice of orbitals often changes a share by 10 to 60% of itself, and typically moves a centre by 0.1 eV, or by 0.3 for an early metal's d and 0.7 for a metal's p."}, "notes": ["Our DFT code projects the states on free atoms' orbitals, made orthogonal by Löwdin's method, and our own script averages over energy, so counts and shares are approximate.", "A shell's centre is the mean energy of the middle 80% of its filled states, over all its element's atoms, and its marks are the means around their 10% and 90% points. Its count includes its share of the bonds, so a formally empty shell has one too.", "Energies are from the Fermi level, and states are counted down to −12 eV, or −17 for Te 5s, Te 5p and I 5p. A shell may have gaps between its marks, so its centre is a mean and needn't be a level. Weight in a distant band can pull a mark far out, and the centre too.", "Densities of states are of both spins, and are converged to about 5%, except beside narrow peaks and in dips. Those at the Fermi level are averaged over about 0.1 eV, so beside a steep edge they take in its tail.", "The rest of the states lies in shells that aren't named, such as most elements' outer s, or in no orbital, as between the atoms. Most metals' empty p shells aren't projected on, so their neighbours' counts and shares take in part of that weight.", "These states are calculated without spin–orbit coupling, which would split Au 5d, I 5p and Te 5p."], "values": {"filled_shells": {"Au 5d": {"electrons_per_atom": 9.5, "centre_eV": -5.02, "lower_mark_eV": -6.4, "upper_mark_eV": -3.4}, "Te 5s": {"electrons_per_atom": 1.9, "centre_eV": -12.06, "lower_mark_eV": -13.7, "upper_mark_eV": -6.8}, "Te 5p": {"electrons_per_atom": 3.9, "centre_eV": -3.91, "lower_mark_eV": null, "upper_mark_eV": -1.4}, "I 5p": {"electrons_per_atom": 5.5, "centre_eV": -2.0, "lower_mark_eV": -4.3, "upper_mark_eV": -0.9}}, "states_at_the_fermi_level_per_eV_per_atom": 0.082, "mean_states_per_eV_per_atom_in_ranges_from_the_fermi_level": {"−1.5 to 0 eV": 0.53, "−0.3 to 0 eV": 0.057, "0 to 0.3 eV": 0.17, "0 to 1.5 eV": 0.52}, "shares_at_the_fermi_level_percent": {"Te 5p": 68, "Au 5d": 14, "I 5p": 12, "Te 5s": 2, "the rest": 4}, "states_at_the_fermi_level_per_eV_per_atom_of_its_element": {"Au 5d": 0.048, "Te 5s": 0.003, "Te 5p": 0.11, "I 5p": 0.039}}, "structure": {"cell": {"a": 12.763, "b": 4.075, "c": 4.764}, "sites": [["Au", "2a", 0, 0, 0], ["Te", "4j", 0.0811, 0.5, 0.3036], ["I", "2e", 0.25, 0, 0.7709]], "relaxed_in": "r²SCAN+rVV10", "starting_structure": "a measured one from the Crystallography Open Database"}, "ground_state": {"method": "r²SCAN+rVV10", "program": "our DFT code", "energy_above_hull_meV_per_atom": 0, "magnetic_order": "none"}, "notes_on_the_results": {"notes": ["Part of Te 5p lies far down, among the s bands, which pull its lower mark down to −6.9 eV, so that isn't given as a value.", "Within 1.5 eV of the Fermi level the density of states, per eV and atom and averaged over about 0.1 eV, is highest (1.03) at +1.45 eV. Within 1.5 eV of the Fermi level it is lowest (0.047) at −0.10 eV.", "The remaining notes are on the crystal's structure and ground state.", "Spin–orbit coupling takes the ground state's density of states at the Fermi level from 0.08 to 0.11 per eV per atom."]}, "run_times": {"this_property": ["Our DFT code, r²SCAN+rVV10 single point with density of states (8 atoms, 216 k-points, 1,344-point k-mesh for the density of states): 27 s on 16 vCPUs (AMD EPYC)."]}}